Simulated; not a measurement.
{"material": "amorphous SiO₂/largely crystalline HfO₂ with an oxide layer of 75% Li and 25% Al", "family": "dipole layers between amorphous silica and largely crystalline hafnia", "design": {"dopant": "Al", "codopant": "Li", "share": 75}, "added_cations_1e14_per_cm2": {"Al": 1.81, "Li": 5.44}, "method": "Learned potentials made this structure. NEP89 quenched the two films, and PET-MAD relaxed them, and then, with every mass set to 25 u, melted the middle of the stack at 5000 K, held it at 3200 K for 4.5 ps, cooled it to 1400 K in 9 ps and then to 100 K, and relaxed it. r²SCAN at 500 eV (PAW, Γ point, dipole correction) then relaxed it for up to 12 steps, towards 0.12 eV/Å. Atoms tagged 0 stayed where the potentials put them, and those tagged 2 moved as one body. The undoped stacks' and crystalline oxides' values were calculated beforehand in the DFT code, with the same PAW files. A threshold shift is the vacuum step of a blank, which is the same stack with a layer of HfO₂, less this stack's.", "check_against_measurements": "This method missed its check: for six elements, differences between mean shifts were 0.32 V off, where 0.25 was allowed and predicting no change gives 0.44. That supports a large change's direction, and not its size. The other quantities are unchecked. Measured with Al alone, in other stacks: +40 mV for each 10¹⁴/cm² (Suarez-Segovia et al., IEEE Electron Device Letters), and +0.12 V for 0.56 nm of its oxide (Zheng et al., IEEE Transactions on Electron Devices, 2022). No measured shift was compared for Li.", "limits": "There is no silicon channel, gate metal or fixed charge, and the layer was put at the interface by hand. The potentials have no explicit long-range electrostatics. PET-MAD's energies favour large dipoles more than r²SCAN's do, so it probably exaggerates differences between layers. The slab's free faces can set its gap. The melt's height is fixed by an assumed volume for each oxide, which the added thickness mostly repeats.", "note": "This is one small glass. Its step scatters from glass to glass by 0.6 to 1.2 V, depending on the layer, so only the mean of many is a prediction. A state's shares are as the DFT code divides it among the atoms, and another division would give other shares.", "zero_of_the_shifts": "The blank only adds HfO₂ to HfO₂, which should shift nothing, yet its vacuum step lies 0.26 ± 0.05 V from that of the stack with no layer, for an unknown cause. So the zero of these shifts is unsure by about that much, and those from the blank were mostly more negative than the measured ones.", "threshold_shift_of_all_cells_V": {"mean": -0.633, "standard_error": 0.081, "cells": 126, "mean_from_the_stack_with_no_layer": -0.372}, "r2SCAN": {"vacuum_step_hafnia_less_silica_eV": -0.116, "slab_gap_eV": 4.475, "highest_filled_state_shares": {"Si": 0.03, "O": 0.94, "Hf": 0.01, "Li": 0.02, "Al": 0.0}, "lowest_empty_state_shares": {"Si": 0.0, "O": 0.45, "Hf": 0.54, "Li": 0.0, "Al": 0.0}, "threshold_shift_V": -0.28, "largest_force_left_eV_per_angstrom": 0.385, "dopants": {"Al": {"effective_coordination_number": 4.41, "oxygen_bond_angstrom": 1.809, "share_of_its_oxygens_on_Si": 0.67, "share_of_its_oxygens_on_Hf": 0.67}, "Li": {"effective_coordination_number": 3.27, "oxygen_bond_angstrom": 1.952, "share_of_its_oxygens_on_Si": 0.65, "share_of_its_oxygens_on_Hf": 0.5}}, "Si_O_Si_bridges": 40, "oxygens_on_one_Si": 17, "O_O_bonds": 0}, "structure_from_the_learned_potentials": {"cell_angstrom": [10.5, 10.5, 29.0], "elements": "Si O O Si Si Si Si O O Si Si O Si O O O O O O Si O O Si O O O O Si O Si O Si O O O O O O Si O O O Si O Si O Si Si O Si O Si Si O O Si O O O O O O O Si O Si O O O O O O O O O O Hf O O O O O O Hf Hf O Hf Hf Hf Hf O Hf O O Hf Hf Hf O O O O O O Hf Hf O O O O O O O Hf O O Hf O O O O O Hf O Hf O O O O O O O Hf O Hf O Hf Hf O O O Hf O Hf Hf O Li Li Li Li Al O Li Li O O O Al O", "tags": "11100111110010101000110110011010100010101011100001110010100110110111010111121121121111111211121121112122112111212211122121112212122112112111221111111111111111", "positions_angstrom": [[1.514, 4.177, 12.947], [4.673, 4.517, 10.603], [2.195, 10.335, 11.67], [3.596, 3.694, 6.774], [5.059, 10.08, 8.594], [8.119, 5.604, 13.617], [7.276, 2.824, 17.548], [9.102, 6.796, 14.154], [9.099, 10.072, 18.839], [1.215, 9.726, 12.949], [6.963, 6.134, 8.362], [6.933, 4.547, 8.652], [9.128, 10.054, 11.184], [4.485, 0.013, 5.384], [4.449, 6.29, 12.509], [4.47, 0.942, 7.898], [8.328, 4.13, 17.504], [0.477, 1.61, 8.041], [4.698, 9.013, 7.446], [1.615, 8.083, 7.233], [10.433, 5.003, 15.798], [10.395, 5.879, 9.501], [4.222, 6.594, 6.727], [0.516, 4.254, 11.643], [8.013, 3.376, 10.995], [10.227, 4.294, 7.383], [6.672, 10.283, 8.761], [3.814, 10.087, 11.543], [6.214, 2.67, 13.015], [5.058, 1.201, 6.381], [5.45, 7.936, 14.466], [3.952, 9.093, 5.983], [9.991, 0.025, 9.866], [4.401, 7.62, 5.446], [2.312, 8.982, 6.024], [0.42, 6.954, 7.161], [1.146, 8.247, 13.501], [8.428, 6.353, 7.659], [4.334, 3.123, 9.78], [5.656, 6.439, 7.47], [10.27, 10.209, 12.337], [4.059, 3.789, 8.322], [5.301, 1.485, 13.565], [3.058, 4.005, 12.501], [7.249, 3.252, 9.607], [4.502, 2.638, 5.93], [7.608, 0.792, 7.862], [0.862, 3.185, 7.858], [8.03, 2.126, 8.733], [7.42, 7.447, 11.199], [7.89, 0.483, 11.573], [1.025, 5.003, 10.289], [9.959, 5.845, 7.9], [2.048, 3.235, 6.758], [8.658, 8.485, 11.048], [10.395, 0.1, 8.295], [6.921, 7.002, 9.732], [1.39, 3.783, 9.285], [3.802, 5.15, 6.126], [4.368, 9.783, 10.028], [4.953, 0.565, 12.184], [8.996, 0.065, 7.433], [6.217, 8.259, 11.965], [3.653, 5.219, 11.601], [0.916, 9.347, 8.034], [4.968, 7.745, 12.932], [5.834, 2.45, 9.807], [3.823, 8.788, 12.519], [6.688, 1.162, 6.546], [2.369, 5.826, 10.735], [2.917, 7.122, 7.642], [7.614, 6.162, 12.172], [3.892, 8.102, 17.548], [7.832, 1.453, 16.889], [0.806, 7.656, 16.57], [6.753, 0.392, 23.616], [7.319, 7.856, 15.283], [1.422, 3.746, 19.014], [8.683, 6.168, 21.976], [2.712, 5.642, 16.657], [3.264, 2.799, 16.712], [9.947, 4.128, 21.235], [3.667, 5.597, 18.977], [0.165, 0.744, 17.627], [0.505, 6.751, 14.79], [6.1, 6.37, 20.643], [2.168, 1.806, 15.212], [5.125, 7.288, 19.005], [0.231, 2.493, 20.328], [5.28, 5.968, 22.486], [9.081, 7.635, 19.805], [5.58, 2.402, 20.69], [3.449, 7.811, 20.061], [3.593, 9.56, 22.444], [6.892, 10.464, 18.492], [10.348, 6.081, 20.631], [7.619, 7.746, 21.27], [6.796, 2.155, 18.951], [8.676, 4.139, 13.494], [6.234, 0.5, 14.461], [6.665, 4.97, 23.46], [0.375, 2.336, 16.349], [0.385, 7.669, 21.74], [5.513, 10.011, 22.426], [2.235, 7.15, 17.993], [6.55, 8.674, 19.449], [7.427, 2.835, 21.526], [3.98, 0.312, 19.763], [6.112, 3.657, 16.757], [0.12, 5.979, 18.565], [2.005, 2.631, 21.361], [1.536, 5.579, 13.679], [2.757, 0.703, 21.188], [6.078, 8.039, 22.596], [7.106, 9.294, 16.696], [9.658, 8.172, 17.775], [9.752, 2.359, 18.608], [6.398, 0.424, 20.809], [4.639, 4.255, 21.463], [0.834, 8.594, 18.922], [3.526, 6.7, 22.988], [2.902, 4.241, 20.388], [5.768, 6.018, 17.483], [3.497, 1.198, 18.069], [8.561, 9.426, 21.887], [9.905, 0.96, 21.331], [3.907, 1.778, 14.279], [8.917, 2.555, 23.565], [1.055, 2.917, 13.828], [1.853, 5.794, 20.953], [4.473, 1.446, 22.012], [4.17, 4.501, 17.343], [7.037, 5.691, 14.891], [8.195, 1.084, 22.447], [5.177, 0.359, 17.484], [10.232, 9.427, 20.628], [8.319, 4.211, 22.661], [2.101, 0.425, 16.815], [1.425, 0.956, 19.333], [9.738, 9.902, 16.389], [2.476, 7.827, 21.744], [1.471, 9.758, 21.492], [10.493, 4.138, 17.531], [8.145, 0.34, 15.186], [8.296, 6.873, 16.877], [9.896, 3.385, 14.759], [1.708, 1.445, 10.495], [0.004, 1.376, 13.324], [6.846, 9.911, 12.834], [7.218, 5.344, 16.691], [8.804, 1.69, 13.91], [6.292, 0.948, 10.806], [4.842, 9.303, 16.322], [1.422, 0.299, 14.13], [8.098, 9.17, 14.109], [3.32, 2.066, 10.33], [7.926, 2.73, 12.654], [4.207, 2.988, 19.137]]}, "structure_after_r2SCAN": {"cell_angstrom": [10.5, 10.5, 29.0], "elements": "Si O O Si Si Si Si O O Si Si O Si O O O O O O Si O O Si O O O O Si O Si O Si O O O O O O Si O O O Si O Si O Si Si O Si O Si Si O O Si O O O O O O O Si O Si O O O O O O O O O O Hf O O O O O O Hf Hf O Hf Hf Hf Hf O Hf O O Hf Hf Hf O O O O O O Hf Hf O O O O O O O Hf O O Hf O O O O O Hf O Hf O O O O O O O Hf O Hf O Hf Hf O O O Hf O Hf Hf O Li Li Li Li Al O Li Li O O O Al O", "tags": "11100111110010101000110110011010100010101011100001110010100110110111010111121121121111111211121121112122112111212211122121112212122112112111221111111111111111", "positions_angstrom": [[1.366, 4.646, 12.918], [4.564, 4.473, 10.65], [2.031, 10.97, 11.79], [3.596, 3.694, 6.774], [5.059, 10.08, 8.594], [8.157, 6.269, 13.725], [6.914, 3.661, 17.467], [9.39, 7.253, 13.991], [8.695, 11.015, 18.852], [1.136, 10.258, 13.047], [6.963, 6.134, 8.362], [6.933, 4.547, 8.652], [9.095, 10.131, 11.163], [4.485, 0.013, 5.384], [4.332, 6.671, 12.188], [4.47, 0.942, 7.898], [8.004, 4.936, 17.447], [0.477, 1.61, 8.041], [4.698, 9.013, 7.446], [1.615, 8.083, 7.233], [10.412, 5.647, 15.825], [10.362, 5.921, 9.468], [4.222, 6.594, 6.727], [0.461, 4.438, 11.567], [7.896, 3.531, 11.062], [10.227, 4.294, 7.383], [6.672, 10.283, 8.761], [3.641, 10.775, 11.36], [5.942, 3.164, 13.195], [5.058, 1.201, 6.381], [5.043, 8.39, 14.179], [3.952, 9.093, 5.983], [10.013, 0.073, 9.865], [4.401, 7.62, 5.446], [2.312, 8.982, 6.024], [0.42, 6.954, 7.161], [1.418, 8.857, 13.728], [8.428, 6.353, 7.659], [4.344, 3.102, 9.783], [5.656, 6.439, 7.47], [10.134, 10.354, 12.394], [4.059, 3.789, 8.322], [5.053, 1.899, 13.609], [2.925, 4.352, 12.539], [7.251, 3.264, 9.627], [4.502, 2.638, 5.93], [7.608, 0.792, 7.862], [0.862, 3.185, 7.858], [8.03, 2.126, 8.733], [7.333, 7.671, 11.141], [7.803, 0.482, 11.46], [1.02, 5.091, 10.208], [9.959, 5.845, 7.9], [2.048, 3.235, 6.758], [8.666, 8.563, 10.945], [10.395, 0.1, 8.295], [6.885, 7.035, 9.711], [1.39, 3.783, 9.285], [3.802, 5.15, 6.126], [4.359, 10.066, 10.013], [4.878, 0.971, 12.228], [8.996, 0.065, 7.433], [6.118, 8.586, 11.767], [3.598, 5.418, 11.509], [0.916, 9.347, 8.034], [4.721, 8.199, 12.604], [5.835, 2.456, 9.813], [3.644, 9.269, 12.141], [6.688, 1.162, 6.546], [2.364, 5.925, 10.529], [2.917, 7.122, 7.642], [7.531, 6.52, 12.243], [3.598, 9.132, 17.487], [7.457, 2.304, 16.779], [0.43, 8.47, 16.557], [6.393, 1.344, 23.577], [6.55, 8.593, 15.494], [1.119, 4.628, 18.956], [8.323, 7.12, 21.936], [2.444, 6.741, 16.378], [2.917, 3.755, 16.566], [9.587, 5.08, 21.195], [3.245, 6.573, 18.796], [-0.145, 1.576, 17.684], [0.69, 7.3, 14.824], [5.723, 7.302, 20.579], [1.873, 2.428, 15.208], [4.783, 8.238, 18.945], [-0.123, 3.43, 20.332], [4.921, 6.92, 22.446], [8.731, 8.579, 19.777], [5.209, 3.353, 20.632], [3.104, 8.758, 20.001], [3.233, 10.511, 22.404], [6.57, 11.397, 18.555], [9.975, 7.028, 20.603], [7.26, 8.698, 21.23], [6.497, 3.086, 18.927], [8.421, 4.676, 13.726], [5.883, 0.906, 14.601], [6.305, 5.921, 23.42], [0.066, 3.058, 16.372], [0.025, 8.621, 21.7], [5.153, 10.962, 22.386], [1.933, 8.209, 17.924], [6.15, 9.616, 19.505], [7.067, 3.786, 21.487], [3.687, 1.382, 19.745], [5.76, 4.586, 16.749], [-0.301, 6.837, 18.551], [1.645, 3.583, 21.321], [1.392, 6.125, 13.432], [2.397, 1.655, 21.149], [5.719, 8.991, 22.556], [6.634, 10.128, 16.847], [9.307, 8.973, 17.697], [9.416, 3.208, 18.616], [6.038, 1.376, 20.769], [4.279, 5.207, 21.423], [0.48, 9.55, 18.861], [3.166, 7.652, 22.948], [2.555, 5.21, 20.318], [5.42, 7.023, 17.284], [3.198, 2.237, 18.046], [8.202, 10.377, 21.848], [9.546, 1.912, 21.292], [3.624, 2.144, 14.31], [8.558, 3.507, 23.526], [0.78, 3.514, 13.877], [1.494, 6.746, 20.914], [4.113, 2.398, 21.973], [3.786, 5.492, 17.15], [7.008, 6.531, 14.921], [7.835, 2.036, 22.407], [4.883, 1.478, 17.486], [9.868, 10.371, 20.598], [7.959, 5.163, 22.621], [1.847, 1.244, 16.895], [1.082, 1.883, 19.364], [9.402, 10.714, 16.45], [2.116, 8.779, 21.704], [1.112, 10.71, 21.452], [10.141, 4.966, 17.57], [7.843, 0.922, 15.258], [7.912, 7.707, 16.931], [9.78, 4.075, 14.873], [1.558, 1.953, 10.558], [-0.329, 1.833, 13.237], [6.743, 10.207, 12.817], [6.924, 6.163, 16.702], [8.464, 2.099, 13.823], [6.255, 0.84, 10.705], [4.552, 10.666, 16.202], [1.061, 0.923, 14.171], [7.741, 9.566, 14.378], [3.394, 1.915, 10.368], [7.637, 3.363, 12.821], [3.893, 4.023, 19.058]]}, "run_times": ["melt and quench of 2 cells with the learned potential PET-MAD, 64 runs (158 atoms): 1,994 to 8,509 s each on 4 vCPUs (AMD EPYC, Intel Xeon).", "r²SCAN relaxation, 126 runs (158 atoms): 89 to 1,089 s each on 16 vCPUs (AMD EPYC, Intel Xeon).", "HSE06 single point, 4 runs (158 atoms): 384 to 628 s each on 16 vCPUs (AMD EPYC, Intel Xeon)."]}